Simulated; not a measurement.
{"formula": "Ba3In2(PO4)4", "space_group": "P2_1/c", "property": "effective masses", "method": {"name": "r²SCAN without spin–orbit coupling or phonons, as the bare bands' conductivity masses, averaged over each edge's carriers at 300 K", "program": "The DFT code and BoltzTraP2 26.3.1", "known_error": "We have no test on bands as narrow as its holes', whose masses depend strongly on the functional, and whose real carriers often hop as small polarons, while in our tests the electrons' masses of 12 semiconductors were 8% off HSE06's."}, "notes": ["A carrier's mass is the harmonic mean over directions.", "The distance to the next band is the least at one k-point, among the states within 0.1 eV of the edge.", "A density-of-states mass gives the effective density of states at 300 K, and can lie under the conductivity mass where a band isn't parabolic.", "The remaining notes are on the crystal's structure and ground state.", "The gap in r²SCAN is typically 20 to 30% too narrow, by our tests."], "structure": {"cell": {"a": 8.781, "b": 9.673, "c": 9.177, "beta": 114.71}, "sites": [["Ba", "2a", 0, 0, 0], ["Ba", "4e", 0.2705, 0.1823, 0.4373], ["In", "4e", 0.2593, 0.6292, 0.2601], ["P", "4e", 0.0432, 0.6308, 0.8623], ["P", "4e", 0.4157, 0.5855, 0.679], ["O", "4e", 0.0356, -0.0085, 0.7193], ["O", "4e", 0.0849, 0.7039, 0.733], ["O", "4e", 0.081, 0.221, 0.6046], ["O", "4e", 0.2019, 0.5918, 0.0118], ["O", "4e", 0.2942, 0.623, 0.5063], ["O", "4e", 0.341, 0.0366, 0.232], ["O", "4e", 0.4068, 0.0554, 0.8098], ["O", "4e", 0.4396, 0.7131, 0.7908]], "relaxed_in": "r²SCAN", "starting_structure": "a calculated one from the Materials Project"}, "values": {"electron_mass_mₑ": 0.53, "electron_masses_by_direction_mₑ": {"along b": 0.48, "at 14° from the normal to the bc plane": 0.52, "at 14° from c": 0.61}, "electron_density_of_states_mass_mₑ": 0.52, "effective_density_of_conduction_states_at_300_K_per_cm3": 9.4e+18, "conduction_bottom_at": "Γ", "distance_to_the_next_conduction_band_eV": 1.16, "hole_mass_mₑ": 10, "hole_masses_by_direction_mₑ": {"along b": 6.7, "at 4° from [10−1]": 12, "along [101]": 17}, "hole_density_of_states_mass_mₑ": 8.6, "effective_density_of_valence_states_at_300_K_per_cm3": 6.4e+20, "valence_top_at": "Γ", "distance_to_the_next_valence_band_eV": 0.0}, "ground_state": {"method": "r²SCAN", "program": "dft", "energy_above_hull_meV_per_atom": 0, "magnetic_order": "none"}, "run_times": {"this_property": ["r²SCAN single point with band energies, 6 runs (50 atoms, 16 k-points): from 14 s (bands at 5 k-points) to 2.2 min (bands at 320 k-points) on 16 vCPUs (AMD EPYC), summing to 8.0 min.", "BoltzTraP2, band interpolation and Boltzmann transport (50 atoms, 15 bands, 430 irreducible k-points): 12 s on 4 vCPUs (AMD EPYC).", "Together these used 2.1 vCPU-hours."]}}